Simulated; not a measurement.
{"formula": "BaAg2SiSe3S", "space_group": "Cm", "property": "electric field gradients and quadrupole couplings", "method": {"name": "r²SCAN+rVV10", "program": "dft", "known_error": "In our tests on 74 crystals, 83 quadrupole couplings of various elements lay typically 10% from the measured ones, and within 25% four times in five, though small ones can be far off."}, "notes": ["The gradients are for atoms at rest. Vzz is the tensor's principal value of largest size. A coupling is the size of eQVzz/h, for the isotope's tabulated quadrupole moment Q (Stone, IAEA, INDC(NDS)-0833, 2021). A site's number counts its element's sites in the structure's order.", "The remaining notes are on the crystal's structure and ground state.", "r²SCAN+rVV10 puts Cu's and Ag's filled d levels too high, so such a compound's gap is typically 0.6 to 1.1 eV too narrow, and can close."], "caution": "Some of these results are doubtful; see the notes after them.", "structure": {"cell": {"a": 8.171, "b": 9.932, "c": 6.347, "beta": 129.27}, "sites": [["Ag", "4b", 0, 0.2435, 0], ["Ba", "2a", 0.4861, 0, 0.4889], ["Si", "2a", -0.0059, 0, 0.513], ["Se", "2a", 0.6525, 0, 0.1233], ["Se", "4b", 0.1473, 0.1893, 0.5059], ["S", "2a", 0.0221, 0, 0.8692]], "relaxed_in": "r²SCAN+rVV10", "starting_structure": "a calculated one from the Open Quantum Materials Database"}, "values": {"sites": {"Ag": {"Vzz_1e21_V_per_m2": 10.7, "asymmetry": 0.02}, "Ba": {"Vzz_1e21_V_per_m2": -2.49, "asymmetry": 0.72, "isotope": "137Ba", "quadrupole_coupling_size_MHz": 14.2, "highest_NQR_line_MHz": 7.68}, "Si": {"Vzz_1e21_V_per_m2": -0.93, "asymmetry": 0.85}, "Se1": {"Vzz_1e21_V_per_m2": 22.6, "asymmetry": 0.79}, "Se2": {"Vzz_1e21_V_per_m2": 22.5, "asymmetry": 0.76}, "S": {"Vzz_1e21_V_per_m2": 9.51, "asymmetry": 0.8, "Vzz_axis": "towards a neighbouring Si", "isotope": "33S", "quadrupole_coupling_size_MHz": 16.0, "highest_NQR_line_MHz": 8.78}}}, "ground_state": {"method": "r²SCAN+rVV10", "program": "dft", "energy_above_hull_meV_per_atom": 11, "magnetic_order": "none"}, "notes_on_the_results": {"notes": ["By Löwdin's projections, S's p orbital along the axis of Vzz holds 1.37 electrons, and the two across it 1.71 each on average. These counts move charge from anions to cations, so they compare only between sites with like neighbours, and to about 0.03 electron. In our tests such counts followed large changes of a gradient, but not always those of about 10%.", "Where the asymmetry is near 1, Vzz's sign and axis say little."]}, "run_times": {"this_property": ["r²SCAN+rVV10 single point with electric field gradients (8 atoms, 192 k-points): 30 s on 4 vCPUs (AMD EPYC).", "r²SCAN+rVV10 single point (8 atoms, 192 k-points): 38 s on 4 vCPUs (AMD EPYC).", "Together these used 4.5 vCPU-minutes."]}}